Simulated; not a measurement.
{"formula": "Ni2CrS4", "space_group": "Imma", "property": "magnetic ground state among collinear orders", "method": {"name": "r²SCAN", "program": "dft", "known_error": "On metals of V to Ni other than oxides and halides in our tests, it told rightly whether a magnet has a net moment or is an antiferromagnet in 82 of 96, made strong magnets' net moments 14% too large on average, and gave moments to 13 of 22 that have no magnetic order. Its competing phases and elements may have used any of our builds. Put on one zero, their energies agreed within 0.13 meV per atom in nine of ten, but about one magnetic run in fifty ended in another state."}, "notes": ["The moments are spins alone, and a site's is that within a sphere whose radius is about 0.4 of its atom's shortest bond.", "A label such as Ni1 counts that element's sites, in the structure's order.", "The polarisation is averaged over about 0.1 eV.", "Moments that are too large can reverse the polarisation's sign, as they do in iron.", "In our tests r²SCAN made most magnetic metals' net moments too large, a few by over half. A weak moment can be several times too large, and even a large one may not be real.", "Without a U, r²SCAN can turn an insulating sulfide or selenide with moments into a metal, as r²SCAN did GaV₄S₈ in our tests, though most such metals had no gap in HSE06 either."], "caution": "Some of these results are doubtful; see the notes after them.", "structure": {"cell": {"a": 6.744, "b": 6.859, "c": 9.64}, "sites": [["Ni", "4a", 0, 0, 0], ["Ni", "4e", 0, 0.25, 0.6256], ["Cr", "4c", 0.25, 0.25, 0.25], ["S", "8h", 0, 0.0099, 0.2403], ["S", "8i", 0.2353, 0.25, 0.0046]], "relaxed_in": "r²SCAN", "starting_structure": "a calculated one from the Alexandria database"}, "values": {"magnetic_order": "ferrimagnetic", "kind_of_order_is_decided_in_this_method": true, "net_moment_μB_per_formula_unit": 2.1, "magnetisation_T": 0.22, "site_moments_μB": {"Ni1": 0.72, "Ni2": -0.97, "Cr": 2.56, "S1": -0.1, "S2": -0.08}, "spin_polarisation_at_fermi_level_percent": 69, "list_of_orders": [{"order": "the ground state's order (spins opposed in none of the Cr–Cr pairs at 3.37 Å, all of the Cr–Ni2 pairs at 4.00 Å and none of the Ni2–Ni2 pairs at 4.14 Å)", "energy_meV_per_magnetic_atom": 0}, {"order": "spins opposed in all of the Cr–Cr pairs at 3.37 Å, half of the Cr–Ni2 pairs at 4.00 Å and all of the Ni2–Ni2 pairs at 4.14 Å (0.5 μB on Ni)", "energy_meV_per_magnetic_atom": 33}, {"order": "spins opposed in all of the Cr–Cr pairs at 3.37 Å (no moment on Ni)", "energy_meV_per_magnetic_atom": 36}]}, "ground_state": {"method": "r²SCAN", "program": "dft", "energy_above_hull_meV_per_atom": 20}, "notes_on_the_results": {"notes": ["By their coarse meshes of k-points, the list's energies can be several meV off.", "Spins are parallel out to 3.43 Å, and opposed in all of the Ni1–Ni2 pairs at 3.97 Å and in all at 4.00 Å.", "This is the lowest state found from 20 collinear starts. The list's distances and energies, per Ni or Cr atom, are from rougher runs with fewer k-points, on the structure relaxed from parallel spins. Some spins of a parallel start turned over by themselves, so there is no relaxed parallel state to compare with. The list leaves out further states, from +36 up.", "It isn't a half-metal: the minority spin has a gap of 0.13 eV, but the Fermi level lies 0.27 eV below it."]}}